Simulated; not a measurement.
{"series": "Atoms on a site of S, in monolayer MoS₂ under 4% biaxial tension", "what_changes": "what is put in", "about": "These values are gathered from the members' own records, and the series may have further members that aren't given here. A pair of members is compared in the methods that have both. The methods disagree on it if two put it in opposite orders, each by more than any stated margin, and it's otherwise too close to tell if one is within that margin. Signs are counted likewise. A percentage is null where the mean size is within the margin. Agreement between methods doesn't show that they're right.", "quantities": [{"quantity": "the neutral defect's formation energy, with every element from its own phase, in eV", "methods_and_checks": ["Plane-wave DFT, of single defects or pairs in free-standing monolayers, in cells of 72 to 252 sites at Γ, with no spin–orbit coupling. Each charge's lowest shape and spin was searched for, and charged cells are corrected to a lone defect. HSE06, r²SCAN+rVV10 and rev-vdW-DF2 are relaxed on their own lattices. The screened hybrid, whose exact exchange follows the sheet's screening, is a single point on HSE06's structure. X_Y is X on a site of Y, v a vacancy, ad an adatom and i an interstitial. The levels missed their lab check, by about 15% of the gap against 12 that were measured on substrates, and ordered those no better than chance. HSE06's type of doping was right in 24 of 26 cases. No formation energy was checked against a measurement."], "members": [{"member": "v_S", "HSE06": 3.43, "r²SCAN+rVV10": 3.45, "rev-vdW-DF2": 3.29}, {"member": "H_S", "HSE06": 2.81, "r²SCAN+rVV10": 2.9, "rev-vdW-DF2": 2.92}, {"member": "B_S", "HSE06": 3.76, "r²SCAN+rVV10": 3.75, "rev-vdW-DF2": 3.73}, {"member": "C_S", "HSE06": 3.86, "r²SCAN+rVV10": 3.82, "rev-vdW-DF2": 3.71}, {"member": "N_S", "HSE06": 2.54, "r²SCAN+rVV10": 2.14, "rev-vdW-DF2": 2.04}, {"member": "O_S", "HSE06": -0.49, "r²SCAN+rVV10": -0.82, "rev-vdW-DF2": -0.89}, {"member": "F_S", "HSE06": -0.33, "r²SCAN+rVV10": -0.59, "rev-vdW-DF2": -0.33}, {"member": "Si_S", "HSE06": 2.86, "r²SCAN+rVV10": 2.94, "rev-vdW-DF2": 2.82}, {"member": "P_S", "HSE06": 1.78, "r²SCAN+rVV10": 1.73, "rev-vdW-DF2": 1.68}, {"member": "Cl_S", "note": "The defect overlaps its images, so this value depends on the cell's size. In r²SCAN+rVV10 it moves by +0.16 eV from Γ to the zone's boundary. In r²SCAN+rVV10 and rev-vdW-DF2 a carrier spreads over the cell, unlike in HSE06.", "HSE06": 1.0, "r²SCAN+rVV10": 0.63, "rev-vdW-DF2": 0.77}, {"member": "Ge_S", "HSE06": 2.89, "r²SCAN+rVV10": 2.95, "rev-vdW-DF2": 2.79}, {"member": "As_S", "note": "In r²SCAN+rVV10 and rev-vdW-DF2 a carrier spreads over the cell, unlike in HSE06.", "HSE06": 1.87, "r²SCAN+rVV10": 1.77, "rev-vdW-DF2": 1.76}, {"member": "Se_S", "HSE06": 0.16, "r²SCAN+rVV10": 0.22, "rev-vdW-DF2": 0.27}, {"member": "Br_S", "note": "The defect overlaps its images, so this value depends on the cell's size. In r²SCAN+rVV10 it moves by +0.15 eV from Γ to the zone's boundary. In r²SCAN+rVV10 and rev-vdW-DF2 a carrier spreads over the cell, unlike in HSE06.", "HSE06": 1.31, "r²SCAN+rVV10": 1.24, "rev-vdW-DF2": 1.36}, {"member": "Mo_S", "HSE06": 5.05, "r²SCAN+rVV10": 5.16, "rev-vdW-DF2": 5.07}, {"member": "Sb_S", "note": "In r²SCAN+rVV10 and rev-vdW-DF2 a carrier spreads over the cell, unlike in HSE06.", "HSE06": 2.24, "r²SCAN+rVV10": 2.14, "rev-vdW-DF2": 2.09}, {"member": "Te_S", "HSE06": 0.68, "r²SCAN+rVV10": 0.78, "rev-vdW-DF2": 0.8}, {"member": "I_S", "note": "The defect overlaps its images, so this value depends on the cell's size. In r²SCAN+rVV10 it moves by +0.15 eV from Γ to the zone's boundary. In r²SCAN+rVV10 and rev-vdW-DF2 a carrier spreads over the cell, unlike in HSE06.", "HSE06": 1.76, "r²SCAN+rVV10": 1.75, "rev-vdW-DF2": 1.8}, {"member": "Au_S", "HSE06": 3.24, "r²SCAN+rVV10": 3.42, "rev-vdW-DF2": 3.23}], "agreement": {"margin": 0.1, "all methods": {"on_each_member's_sign": {"agree": 19, "disagree": 0}, "on_each_pair's_order": {"agree": 161, "disagree": 1, "too_close_to_tell": 9}}, "r²SCAN+rVV10 against HSE06": {"on_each_member's_sign": {"agree": 19, "disagree": 0}, "on_each_pair's_order": {"agree": 161, "disagree": 1, "too_close_to_tell": 9}, "mean_difference": -0.0547, "mean_absolute_difference_as_percent_of_the_mean_size": 5.8, "mean_absolute_difference_in_changes_between_members_as_percent_of_their_mean_size": 10.9}, "rev-vdW-DF2 against HSE06": {"on_each_member's_sign": {"agree": 19, "disagree": 0}, "on_each_pair's_order": {"agree": 161, "disagree": 0, "too_close_to_tell": 10}, "mean_difference": -0.0795, "mean_absolute_difference_as_percent_of_the_mean_size": 5.7, "mean_absolute_difference_in_changes_between_members_as_percent_of_their_mean_size": 10.4}}}, {"quantity": "the (+1/0) level, in eV above the middle of each method's own gap", "methods_and_checks": ["Plane-wave DFT, of single defects or pairs in free-standing monolayers, in cells of 72 to 252 sites at Γ, with no spin–orbit coupling. Each charge's lowest shape and spin was searched for, and charged cells are corrected to a lone defect. HSE06, r²SCAN+rVV10 and rev-vdW-DF2 are relaxed on their own lattices. The screened hybrid, whose exact exchange follows the sheet's screening, is a single point on HSE06's structure. X_Y is X on a site of Y, v a vacancy, ad an adatom and i an interstitial. The levels missed their lab check, by about 15% of the gap against 12 that were measured on substrates, and ordered those no better than chance. HSE06's type of doping was right in 24 of 26 cases. No formation energy was checked against a measurement."], "members": [{"member": "v_S", "note": "HSE06's gap is 1.29 eV. At the charge +1 the carrier is lower when spread over the cell in HSE06 and r²SCAN+rVV10, where a higher state that holds it is counted.", "HSE06": -0.99, "screened hybrid": -1.14, "r²SCAN+rVV10": -1.01, "rev-vdW-DF2": -1.27}, {"member": "H_S", "note": "HSE06's gap is 1.29 eV.", "HSE06": -0.55, "screened hybrid": -0.51, "r²SCAN+rVV10": -0.54, "rev-vdW-DF2": -0.42}, {"member": "B_S", "note": "HSE06's gap is 1.29 eV. At the charge +1 the carrier is lower when spread over the cell in HSE06, where a higher state that holds it is counted.", "HSE06": -1.03, "screened hybrid": -1.01}, {"member": "C_S", "note": "No such level was found in or near the gap."}, {"member": "N_S", "note": "HSE06's gap is 1.29 eV.", "HSE06": -0.73, "screened hybrid": -0.71, "r²SCAN+rVV10": -0.6, "rev-vdW-DF2": -0.59}, {"member": "O_S", "note": "No such level was found in or near the gap."}, {"member": "F_S", "note": "HSE06's gap is 1.29 eV.", "HSE06": -0.17, "screened hybrid": -0.11, "r²SCAN+rVV10": -0.15, "rev-vdW-DF2": -0.06}, {"member": "Si_S", "note": "No such level was found in or near the gap."}, {"member": "P_S", "note": "HSE06's gap is 1.29 eV. At the charge +1, r²SCAN+rVV10 has another shape or spin than HSE06, and rev-vdW-DF2 starts from that. At the charge +1 the carrier is lower when spread over the cell in r²SCAN+rVV10, where a higher state that holds it is counted.", "HSE06": -0.93, "screened hybrid": -0.87, "r²SCAN+rVV10": -1.16}, {"member": "Cl_S", "note": "HSE06's gap is 1.29 eV. The defect overlaps its images, so this value depends on the cell's size. In r²SCAN+rVV10 it moves by +0.16 eV from Γ to the zone's boundary. In r²SCAN+rVV10, rev-vdW-DF2 and r²SCAN+rVV10 with spin–orbit coupling a carrier spreads over the cell, unlike in HSE06.", "HSE06": 0.12, "screened hybrid": 0.14, "r²SCAN+rVV10": 0.01, "rev-vdW-DF2": 0.05}, {"member": "Ge_S", "note": "No such level was found in or near the gap."}, {"member": "As_S", "note": "No such level was found in or near the gap."}, {"member": "Se_S", "note": "No such level was found in or near the gap."}, {"member": "Br_S", "note": "HSE06's gap is 1.29 eV. The defect overlaps its images, so this value depends on the cell's size. In r²SCAN+rVV10 it moves by +0.15 eV from Γ to the zone's boundary. In r²SCAN+rVV10, rev-vdW-DF2 and r²SCAN+rVV10 with spin–orbit coupling a carrier spreads over the cell, unlike in HSE06.", "HSE06": 0.12, "screened hybrid": 0.14, "r²SCAN+rVV10": 0.01, "rev-vdW-DF2": 0.05}, {"member": "Mo_S", "note": "HSE06's gap is 1.29 eV.", "HSE06": -0.68, "screened hybrid": -0.67, "r²SCAN+rVV10": -0.7, "rev-vdW-DF2": -0.75}, {"member": "Sb_S", "note": "No such level was found in or near the gap."}, {"member": "Te_S", "note": "No such level was found in or near the gap."}, {"member": "I_S", "note": "HSE06's gap is 1.29 eV. The defect overlaps its images, so this value depends on the cell's size. In r²SCAN+rVV10 it moves by +0.15 eV from Γ to the zone's boundary. In r²SCAN+rVV10, rev-vdW-DF2 and r²SCAN+rVV10 with spin–orbit coupling a carrier spreads over the cell, unlike in HSE06.", "HSE06": 0.12, "screened hybrid": 0.14, "r²SCAN+rVV10": 0.02, "rev-vdW-DF2": 0.06}, {"member": "Au_S", "note": "HSE06's gap is 1.29 eV.", "HSE06": -0.28, "screened hybrid": -0.26, "r²SCAN+rVV10": -0.3, "rev-vdW-DF2": -0.24}], "agreement": {"margin": 0.1, "all methods": {"on_each_member's_sign": {"agree": 7, "disagree": 0, "too_close_to_tell": 4}, "on_each_pair's_order": {"agree": 47, "disagree": 1, "too_close_to_tell": 7}}, "screened hybrid against HSE06": {"on_each_member's_sign": {"agree": 11, "disagree": 0}, "on_each_pair's_order": {"agree": 48, "disagree": 0, "too_close_to_tell": 7}, "mean_difference": 0.0127, "mean_absolute_difference_as_percent_of_the_mean_size": 7.7, "mean_absolute_difference_in_changes_between_members_as_percent_of_their_mean_size": 8.8}, "r²SCAN+rVV10 against HSE06": {"on_each_member's_sign": {"agree": 7, "disagree": 0, "too_close_to_tell": 3}, "on_each_pair's_order": {"agree": 39, "disagree": 0, "too_close_to_tell": 6}, "mean_difference": -0.045, "mean_absolute_difference_as_percent_of_the_mean_size": 16.4, "mean_absolute_difference_in_changes_between_members_as_percent_of_their_mean_size": 21.3}, "rev-vdW-DF2 against HSE06": {"on_each_member's_sign": {"agree": 5, "disagree": 0, "too_close_to_tell": 4}, "on_each_pair's_order": {"agree": 32, "disagree": 0, "too_close_to_tell": 4}, "mean_difference": -0.0144, "mean_absolute_difference_as_percent_of_the_mean_size": 25.8, "mean_absolute_difference_in_changes_between_members_as_percent_of_their_mean_size": 30.7}}}, {"quantity": "the (0/-1) level, in eV above the middle of each method's own gap", "methods_and_checks": ["Plane-wave DFT, of single defects or pairs in free-standing monolayers, in cells of 72 to 252 sites at Γ, with no spin–orbit coupling. Each charge's lowest shape and spin was searched for, and charged cells are corrected to a lone defect. HSE06, r²SCAN+rVV10 and rev-vdW-DF2 are relaxed on their own lattices. The screened hybrid, whose exact exchange follows the sheet's screening, is a single point on HSE06's structure. X_Y is X on a site of Y, v a vacancy, ad an adatom and i an interstitial. The levels missed their lab check, by about 15% of the gap against 12 that were measured on substrates, and ordered those no better than chance. HSE06's type of doping was right in 24 of 26 cases. No formation energy was checked against a measurement."], "members": [{"member": "v_S", "note": "HSE06's gap is 1.29 eV.", "HSE06": 0.33, "screened hybrid": 0.45, "r²SCAN+rVV10": 0.43, "rev-vdW-DF2": 0.62}, {"member": "H_S", "note": "HSE06's gap is 1.29 eV.", "HSE06": 0.44, "screened hybrid": 0.46, "r²SCAN+rVV10": 0.44, "rev-vdW-DF2": 0.54}, {"member": "B_S", "note": "HSE06's gap is 1.29 eV.", "HSE06": -0.07, "screened hybrid": -0.06, "r²SCAN+rVV10": -0.05, "rev-vdW-DF2": -0.08}, {"member": "C_S", "note": "HSE06's gap is 1.29 eV.", "HSE06": 0.8, "screened hybrid": 0.67, "r²SCAN+rVV10": 0.66, "rev-vdW-DF2": 0.67}, {"member": "N_S", "note": "HSE06's gap is 1.29 eV.", "HSE06": 0.23, "screened hybrid": 0.21, "r²SCAN+rVV10": 0.23, "rev-vdW-DF2": 0.22}, {"member": "O_S", "note": "No such level was found in or near the gap."}, {"member": "F_S", "note": "No such level was found in or near the gap."}, {"member": "Si_S", "note": "HSE06's gap is 1.29 eV.", "HSE06": 0.52, "screened hybrid": 0.42, "r²SCAN+rVV10": 0.46, "rev-vdW-DF2": 0.49}, {"member": "P_S", "note": "HSE06's gap is 1.29 eV.", "HSE06": -0.04, "screened hybrid": -0.04, "r²SCAN+rVV10": 0.02, "rev-vdW-DF2": 0.0}, {"member": "Cl_S", "note": "No such level was found in or near the gap."}, {"member": "Ge_S", "note": "HSE06's gap is 1.29 eV.", "HSE06": 0.35, "screened hybrid": 0.26, "r²SCAN+rVV10": 0.3, "rev-vdW-DF2": 0.33}, {"member": "As_S", "note": "HSE06's gap is 1.29 eV. In r²SCAN+rVV10, rev-vdW-DF2 and r²SCAN+rVV10 with spin–orbit coupling a carrier spreads over the cell, unlike in HSE06.", "HSE06": -0.17, "screened hybrid": -0.14, "r²SCAN+rVV10": -0.03, "rev-vdW-DF2": -0.05}, {"member": "Se_S", "note": "No such level was found in or near the gap."}, {"member": "Br_S", "note": "No such level was found in or near the gap."}, {"member": "Mo_S", "note": "HSE06's gap is 1.29 eV. At the charge -1, r²SCAN+rVV10 has another shape or spin than HSE06, and rev-vdW-DF2 starts from that.", "HSE06": 0.45, "screened hybrid": 0.45, "r²SCAN+rVV10": 0.46, "rev-vdW-DF2": 0.53}, {"member": "Sb_S", "note": "HSE06's gap is 1.29 eV. In r²SCAN+rVV10, rev-vdW-DF2 and r²SCAN+rVV10 with spin–orbit coupling a carrier spreads over the cell, unlike in HSE06.", "HSE06": -0.18, "screened hybrid": -0.16, "r²SCAN+rVV10": -0.04, "rev-vdW-DF2": -0.07}, {"member": "Te_S", "note": "No such level was found in or near the gap."}, {"member": "I_S", "note": "No such level was found in or near the gap."}, {"member": "Au_S", "note": "HSE06's gap is 1.29 eV.", "HSE06": 0.51, "screened hybrid": 0.54, "r²SCAN+rVV10": 0.49, "rev-vdW-DF2": 0.57}], "agreement": {"margin": 0.1, "all methods": {"on_each_member's_sign": {"agree": 8, "disagree": 0, "too_close_to_tell": 4}, "on_each_pair's_order": {"agree": 43, "disagree": 1, "too_close_to_tell": 22}}, "screened hybrid against HSE06": {"on_each_member's_sign": {"agree": 10, "disagree": 0, "too_close_to_tell": 2}, "on_each_pair's_order": {"agree": 46, "disagree": 0, "too_close_to_tell": 20}, "mean_difference": -0.00917, "mean_absolute_difference_as_percent_of_the_mean_size": 13.9, "mean_absolute_difference_in_changes_between_members_as_percent_of_their_mean_size": 20.8}, "r²SCAN+rVV10 against HSE06": {"on_each_member's_sign": {"agree": 8, "disagree": 0, "too_close_to_tell": 4}, "on_each_pair's_order": {"agree": 45, "disagree": 0, "too_close_to_tell": 21}, "mean_difference": 0.0167, "mean_absolute_difference_as_percent_of_the_mean_size": 18.1, "mean_absolute_difference_in_changes_between_members_as_percent_of_their_mean_size": 26.5}, "rev-vdW-DF2 against HSE06": {"on_each_member's_sign": {"agree": 8, "disagree": 0, "too_close_to_tell": 4}, "on_each_pair's_order": {"agree": 44, "disagree": 1, "too_close_to_tell": 21}, "mean_difference": 0.05, "mean_absolute_difference_as_percent_of_the_mean_size": 24.4, "mean_absolute_difference_in_changes_between_members_as_percent_of_their_mean_size": 32.0}}}]}